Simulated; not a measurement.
{"formula": "Cs2ScF5", "space_group": "P4/mmm", "property": "band gap", "method": {"name": "HSE06, without phonons or spin–orbit coupling, but for the values that name the coupling", "program": "dft"}, "caution": "The crystal's structure or ground state is in some doubt; see the notes after the results.", "values": {"band_gap_eV": 8.3, "gap_type": "indirect", "valence_top_at": "M", "conduction_bottom_at": "Γ", "least_direct_gap_eV": 8.41, "least_direct_gap_at": "Γ", "band_gap_with_spin_orbit_eV": 8.3}, "structure": {"cell": {"a": 6.68, "c": 4.124}, "sites": [["Cs", "2e", 0, 0.5, 0.5], ["Sc", "1a", 0, 0, 0], ["F", "1b", 0, 0, 0.5], ["F", "4j", 0.2112, 0.2112, 0]], "relaxed_in": "r²SCAN", "starting_structure": "a calculated one, made by putting other elements into a structure from the Materials Project or the Crystallography Open Database and relaxing it with the learned potential PET-OMat"}, "ground_state": {"method": "r²SCAN", "program": "dft", "energy_above_hull_meV_per_atom": 19, "band_gap_eV": 7.22, "magnetic_order": "none"}, "notes_on_the_results": {"notes": ["Spin–orbit coupling doesn't change the gap in r²SCAN on this structure, and so is taken not to change HSE06's.", "The remaining notes are on the crystal's structure and ground state.", "The crystal lies 19 meV per atom above another structure of this formula, one built by analogy with a form of Cs₂BiF₅, in space group Pnma."], "on_the_method": {"known_error": "In our tests on 19 halides to which it gave over 6 eV, HSE06 was 2 eV narrower than the measured gap on average."}}, "run_times": {"this_property": ["HSE06 single point with band energies (8 atoms, 45 k-points, bands at 6 k-points): 9 s on 16 vCPUs (Intel Xeon).", "r²SCAN+SOC single point with band energies (8 atoms, 48 k-points, with a search for the band edges over many further k-points): 7 s on 16 vCPUs (Intel Xeon).", "Together these used 4.3 vCPU-minutes.", "Of these, the runs added for a study of the band edges with spin–orbit coupling (methods run: r²SCAN+SOC) used 1.9 vCPU-minutes.", "A calculation may also rest on runs that weren't added for it."]}}